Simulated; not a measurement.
{"formula": "Pt7Ag4", "space_group": "Cm", "property": "Bader charges", "method": {"name": "r²SCAN, with Bader's analysis of the density", "program": "our DFT code", "known_error": "In our tests on over 100 crystals, our DFT code's and VASP's mean charges of an element differed by 0.01 e in the median, and by about 0.3 e at most, in perchlorates, where our DFT code's match a calculation with all the electrons."}, "notes": ["Sites are numbered by element in the order of the structure's list, and are given only where an element's atoms differ by 0.05 e or more.", "A Bader charge is not an oxidation state: in a salt it's usually smaller, and in an alloy it also counts how the atoms share the space.", "Our own script averages the atoms' charges, and gives any maximum of the density on a bond between two like atoms of a non-metal or metalloid to those atoms.", "Electrons between the atoms, as in an electride, count as an atom's unless the density has a maximum there.", "The values leave out spin–orbit coupling."], "structure": {"cell": {"a": 12.49, "b": 2.773, "c": 11.754, "beta": 120.92}, "sites": [["Pt", "2a", 0, 0, 0], ["Pt", "2a", 0.0703, 0, 0.6392], ["Pt", "2a", 0.1638, 0, 0.2713], ["Pt", "2a", 0.3496, 0, 0.5395], ["Pt", "2a", 0.4417, 0, 0.1738], ["Pt", "2a", 0.5305, 0, 0.8161], ["Pt", "2a", 0.7216, 0, 0.092], ["Ag", "2a", 0.264, 0, 0.9065], ["Ag", "2a", 0.6217, 0, 0.4559], ["Ag", "2a", 0.8008, 0, 0.7219], ["Ag", "2a", 0.8946, 0, 0.3591]], "relaxed_in": "r²SCAN", "starting_structure": "a calculated one from the Alexandria database"}, "values": {"mean_charges_e": {"Pt": -0.14, "Ag": 0.24}, "charges_of_unlike_sites_e": {"Pt1": -0.11, "Pt2": -0.21, "Pt3": -0.13, "Pt4": -0.19, "Pt5": -0.13, "Pt6": -0.11, "Pt7": -0.09}, "mean_basin_volumes_Å3": {"Pt": 16.7, "Ag": 14.5}}, "ground_state": {"method": "r²SCAN", "program": "our DFT code", "energy_above_hull_meV_per_atom": 44, "magnetic_order": "none"}, "notes_on_the_results": {"notes": ["The remaining notes are on the crystal's structure and ground state.", "Another structure of this formula, one from Alexandria in space group C2/m, lies 19 meV per atom below the crystal."]}, "run_times": {"this_property": ["Our DFT code, r²SCAN single point with Bader charges (11 atoms, 576 k-points): 43 s on 16 vCPUs (Intel Xeon)."]}}